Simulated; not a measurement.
{"formula": "LaRh3PtB", "space_group": "P6/mmm", "property": "optical response and colour of a metal", "method": {"name": "r²SCAN", "program": "dft", "known_error": "In our tests on 21 metals, its reflectance near 633 nm missed the measured one by 4 percentage points in the median, but by 19 to 28 in copper, TiN and AuAl₂, and in an earlier test by 38 in VN."}, "notes": ["The spectrum is that of independent particles, without local fields or spin–orbit coupling. The free electrons' damping isn't calculated, but taken as 0.1 eV. The transitions between bands are smeared by 0.1 eV, and their lifetimes, which would smooth peaks and dips, are left out.", "A reflectance is a flat surface's at normal incidence, and the colour is that of its mirror reflection in daylight. They and ε are means over polarisations. The film is free-standing and has that mean ε, and the sunlight is AM1.5G. The sphere is far smaller than the wavelength, and a value for a range is a mean over photon energy.", "r²SCAN misplaces the f levels of La, so the transitions from or to them are unreliable.", "The lowest plasmon is taken as the first energy at which ε₁ rises through zero with an ε₂ under 2, or under 5 if that zero is sharp. The strongest peak of energy loss can lie far higher. Over 8 eV ε₁ often grazes zero, so the plasmon can be many eV wide, and another zero could have counted. Its energy hasn't been tested against measurement."], "values": {"unscreened_plasma_energy_of_free_electrons_eV": 3.79, "least_unscreened_plasma_energy_over_polarisations_eV": 3.1, "polarisation_of_plasmon_and_onset": "along c", "lowest_plasmon_eV": 9.84, "interband_onset_eV": null, "reflectance_percent": {"450 nm": 55, "550 nm": 58, "633 nm": 56, "650 nm": 56}, "permittivity_at_633_nm": {"ε1": 2.5, "ε2": 24}, "interband_ε2": {"0.5 eV": 70, "0.75 eV": 47, "1 eV": 35, "1.25 eV": 28, "1.5 eV": 24, "2 eV": 24, "3 eV": 16, "5 eV": 8.2}, "colour_CIELAB": {"L*": 80, "a*": -1, "b*": 2, "C*": 2}, "sunlight_absorbed_by_an_opaque_piece_percent": 39, "daylight_through_a_10_nm_film_percent": 19, "width_of_hyperbolic_range_eV": 0.0, "absorption_of_a_small_sphere_in_water_um2_per_um3": {"400 to 700 nm": 14, "700 to 1350 nm": 4.7}, "mean_interband_ε2_from_800_to_2500_nm": 38}, "structure": {"cell": {"a": 5.444, "c": 7.421}, "sites": [["La", "1a", 0, 0, 0], ["La", "1b", 0, 0, 0.5], ["Rh", "6i", 0.5, 0, 0.3018], ["Pt", "2c", "1/3", "2/3", 0], ["B", "2d", "1/3", "2/3", 0.5]], "relaxed_in": "r²SCAN", "starting_structure": "a calculated one, made by putting other elements into a structure from the Materials Project or the Crystallography Open Database and relaxing it with the learned potential PET-OMat"}, "ground_state": {"method": "r²SCAN", "program": "dft", "energy_above_hull_meV_per_atom": 0, "magnetic_order": "none"}, "notes_on_the_results": {"notes": ["The free electrons' plasma energy is 3.79 eV (3.1 across c and 4.9 along c). The plasmon is given for light polarised along c, where the crystal conducts best. With the transitions between bands, the lowest plasmon lies at 9.84 eV, where that polarisation's ε₁ rises through zero and ε₂, with the free electrons' part, is 1.6.", "For light polarised along c, the ε₂ of the transitions between bands is already over 1 at 0.3 eV, the lowest energy that is looked at, so no onset is given. A clear window, in which it stays under 1 just above the plasmon, is looked for only where the plasmon lies under 5 eV.", "At 633 nm, by axis, ε is 5.4 + 28i across c and −3.4 + 16i along c.", "The absorption of a small sphere of it in water has no strong, clear peak between 0.5 and 5 eV, but rises to 65 μm² per μm³ by 5 eV. The sphere's plasmon needs ε₁ near −3.5 and a small ε₂.", "From 1.10 eV to 2.30 eV, ε₁ is negative for one polarisation and positive for another. But to count as hyperbolic it has to be larger in size than ε₂ in both, and no such range is 0.05 eV wide. Within that stretch it comes nearest at 1.80 eV, where ε is 7.2 + 26i across c and −8.1 + 16i along c."]}, "run_times": {"this_property": ["r²SCAN single point with independent-particle optics (12 atoms, 384 k-points, 206 bands, k·p interpolation between the k-points): 2.6 min on 4 vCPUs (AMD EPYC)."]}}